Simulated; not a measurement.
{"formula": "SmPd2Al3", "space_group": "P6/mmm", "property": "sound speeds, the Debye temperature, and rough estimates of the thermal conductivity", "method": {"name": "Christoffel's equation for sound, starting from the crystal as relaxed in PBEsol", "program": "dft", "run_in": "PBEsol", "by_quantity": ["Debye temperature, longitudinal speed of sound, transverse speed of sound: PBEsol, from the elastic constants"], "in_general": "The elastic constants, from strained cells in the ground state's own method, give the speeds and the Debye temperature. Cahill's model gives the conductivity of a glass, and Slack's formula a rough one for the crystal, with no scattering calculated and the anharmonicity guessed from Poisson's ratio. In our test on 51 measured crystals, with r²SCAN's elastic constants, Slack's was typically off by a factor of 2.6, either way. The ground state's own program gives the stresses. Our own scripts fit the elastic constants to them, and apply the published formulas.", "caveats": ["Our PAW files hold the 4f electrons of Sm in the core, as those of a trivalent ion, so its 4f moments and levels are left out unless a method treats that shell by name."]}, "values": {"longitudinal_sound_speed_of_a_polycrystal_in_km/s": 5.46, "shear_sound_speed_of_a_polycrystal_in_km/s": 3.06, "Debye_mean_of_the_sound_speeds_in_km/s": 3.4, "highest_sound_speed_in_any_direction_in_km/s": 5.99, "lowest_sound_speed_in_any_direction_in_km/s": 2.91, "acoustic_impedance_of_a_polycrystal_in_MRayl": 38.4, "Debye_temperature_from_the_elastic_constants_in_K": 390, "least_lattice_thermal_conductivity_at_300_K_by_Cahill's_model_in_W/(m_K)": 0.86, "lattice_thermal_conductivity_at_300_K_by_Slack's_formula_in_W/(m_K)": null}, "structure": {"cell": {"a": 5.383, "c": 4.187}, "sites": [["Sm", "1a", 0, 0, 0], ["Pd", "2c", "1/3", "2/3", 0], ["Al", "3g", 0.5, 0, 0.5]], "relaxed_in": "PBEsol", "starting_structure": "a measured one from the Crystallography Open Database"}, "notes_on_the_results": {"notes": ["Sound, from the elastic constants by the DFT code's PBEsol: in a polycrystal 5.46 km/s lengthwise and 3.06 in shear, from a bulk modulus of 122 GPa, a shear modulus of 65.7 GPa and a density of 7.02 g/cm³. Its acoustic impedance is 38.4 MRayl.", "The three waves' speeds in km/s are 5.25, 3.11 and 2.91 along a; 5.99, 3.11 and 3.11 along c. Over all directions they range from 2.91 to 5.99.", "Debye temperature: 390 K, from a mean speed of 3.40 km/s, which is over the single crystal's directions and weights the slowest waves most.", "Cahill's model gives 0.86 W/(m K) at 300 K for the conductivity that its lattice would have as a glass, which is roughly the least that it could have.", "In PBEsol it is a metal, whose electrons carry and scatter heat, so Slack's estimate is left out."]}, "run_times": {"this_calculation": ["PBEsol relaxation in a fixed cell for the elastic constants, 4 runs (6 atoms, 2,704 k-points): from 4 s (1 step) to 24 s (3 steps) on 16 vCPUs, summing to 52 s."]}}